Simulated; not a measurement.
{"formula": "Cs3KMg2Cl8", "space_group": "P-3m1", "property": "relaxed structure and formation energy", "method": {"name": "r²SCAN+rVV10", "program": "dft"}, "notes": ["A learned potential took the relaxation's first steps, and DFT finished it. No distortion of lower symmetry was looked for, except any that an order of spins or orbitals brings, so the crystal may be unstable against one.", "The hull is built from a list of measured and predicted phases of these elements, in the same method. Most of those were relaxed by a learned potential and then loosely by DFT, which in a few left the potential's cell as it was.", "A label such as Cs1 counts that element's sites, in the structure's order.", "The formation energy is relative to bcc Cs, bcc K, hcp Mg and Cl₂ molecules.", "Our list of phases has no other structure of this formula, so none was compared.", "The gap of a halide in r²SCAN+rVV10 is typically 25 to 35% too narrow, by our tests."], "values": {"formation_energy_eV_per_atom": -2.28, "energy_above_hull_meV_per_atom": 62, "cohesive_energy_eV_per_atom": 3.52, "band_gap_eV": 5.7, "gap_is_direct": true, "least_direct_gap_eV": 5.7, "density_g_per_cm3": 2.73, "volume_Å3_per_atom": 33.44, "magnetic_order": "none", "dimensions_of_bonding": 3, "is_polar": false, "nearest_neighbours_Å": {"Mg–Cl": 2.28, "K–Cl": 2.94, "Cs–Cl": 3.28}, "neighbours": {"Cs1": "12 Cl (6 at 3.65 and 6 at 4.32 Å) [distorted CsCl₁₂ icosahedron]", "Cs2": "10 Cl (1 at 3.28, 3 at 3.77 and 6 at 3.81 Å)", "K": "6 Cl at 2.94 Å [KCl₆ octahedron, angles 81 to 99°]", "Mg": "4 Cl (1 at 2.28 and 3 at 2.33 Å) [MgCl₄ tetrahedron, angles 102 to 116°]", "Cl1": "1 Mg at 2.28 Å and 4 Cs (1 at 3.28 and 3 at 4.32 Å)", "Cl2": "1 Mg at 2.33 Å, 1 K at 2.94 Å and 4 Cs (1 at 3.65, 1 at 3.77 and 2 at 3.81 Å)"}, "lowest_mixture_of_other_formulas": [{"formula": "CsMgCl3", "space_group": "P6_3/mmc", "share_of_atoms": 0.714, "formation_energy_eV_per_atom": -2.352, "structure_is_from": "the Materials Project"}, {"formula": "CsCl", "space_group": "Pm-3m", "share_of_atoms": 0.143, "formation_energy_eV_per_atom": -2.341, "structure_is_from": "the Materials Project"}, {"formula": "KCl", "space_group": "Fm-3m", "share_of_atoms": 0.143, "formation_energy_eV_per_atom": -2.288, "structure_is_from": "the Materials Project"}], "energy_above_that_mixture_meV_per_atom": 62}, "structure": {"cell": {"a": 7.461, "c": 9.711}, "sites": [["Cs", "1a", 0, 0, 0], ["Cs", "2d", "1/3", "2/3", 0.3779], ["K", "1b", 0, 0, 0.5], ["Mg", "2d", "1/3", "2/3", 0.8051], ["Cl", "2d", "1/3", "2/3", 0.0399], ["Cl", "6i", 0.1708, 0.8292, 0.7005]], "relaxed_in": "r²SCAN+rVV10", "before_relaxation": {"source": "a calculated one from the Alexandria database", "space_group": "P-3m1", "cell": {"a": 7.802, "c": 9.863}, "sites": [["Cs", "1a", 0, 0, 0], ["Cs", "2d", "1/3", "2/3", 0.3659], ["K", "1b", 0, 0, 0.5], ["Mg", "2d", "1/3", "2/3", 0.7912], ["Cl", "2d", "1/3", "2/3", 0.0259], ["Cl", "6i", 0.1736, 0.8264, 0.6962]]}}, "notes_on_the_results": {"notes": ["No moments survive from a start with parallel spins.", "The band gap is direct, at Γ. The valence bands are as high at K, to within 0.01 eV."], "on_the_method": {"known_error": "On compounds with a large volume per atom in our tests, it missed measured formation enthalpies by 0.06 eV per atom and volumes by 1.7% on average. Its competing phases and elements may have used any of our builds. Put on one zero, their energies agreed within 0.13 meV per atom in nine of ten, but about one magnetic run in fifty ended in another state."}}, "run_times": {"relaxation_and_ground_state": ["The learned potential PET-MAD, first guess at the structure, which DFT may not use (14 atoms): 15 s on 4 vCPUs (AMD EPYC).", "r²SCAN+rVV10 single point, 2 runs (14 atoms): 20 s (100 k-points) and 23 s (18 k-points, spin-polarised) on 4 vCPUs (Intel Xeon).", "r²SCAN+rVV10 relaxation (14 atoms, 18 k-points, 5 steps): 25 s on 4 vCPUs (Intel Xeon).", "r²SCAN+rVV10 single point with band energies (14 atoms, 18 k-points, bands at 25 k-points): 6 s on 16 vCPUs (Intel Xeon).", "r²SCAN+rVV10 single point with band energies (14 atoms, 18 k-points, bands at 7 k-points): 15 s on 4 vCPUs (Intel Xeon).", "Together these used 8.1 vCPU-minutes."]}}